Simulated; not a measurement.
{"formula": "BaTbMn2O6", "space_group": "P2_1/c", "property": "electric field gradients and quadrupole couplings", "method": {"name": "r²SCAN+U (U = 1.7 eV on Mn)", "program": "our DFT code", "known_error": "In our tests on 74 crystals, none a known magnet or with a U, 83 quadrupole couplings lay typically 10% from the measured ones, but small ones can be far off, and in four salts with nearly degenerate d orbitals Fe's Mössbauer splittings were mostly 1.6 to 3 times too large."}, "notes": ["The gradients are those of the magnetic state, whose order, uneven filling of the orbitals or slight distortion can give a site a gradient or an asymmetry that the structure's symmetry forbids.", "In our tests on five metals of lanthanides with 4f in the core, each relaxed in both codes, our DFT code's and VASP's gradients at atoms other than the lanthanide and Pt differed by up to a quarter, and small ones and their asymmetries by more.", "The remaining notes are on the crystal's structure and ground state.", "Tb is calculated as trivalent, with its 4f electrons held in the core, so their moment and levels are left out. Its PAW file is pslibrary's, regenerated with an added f projector that was set by agreement with VASP.", "r²SCAN+U can choose the wrong magnetic order, or give one to a crystal that really has none."], "caution": "Some of these results are doubtful; see the notes after them.", "structure": {"cell": {"a": 7.714, "b": 10.994, "c": 5.489, "beta": 90.41}, "sites": [["Ba", "4e", 0.0056, 0.1237, 0.2468], ["Tb", "4e", 0.4923, 0.6177, 0.236], ["Mn", "4e", 0.2574, 0.6244, 0.7522], ["Mn", "4e", 0.2583, 0.1256, 0.7458], ["O", "4e", 0.0001, 0.1343, 0.7558], ["O", "4e", 0.2461, 0.5149, 0.0285], ["O", "4e", 0.2794, 0.0131, 0.0235], ["O", "4e", 0.2944, 0.2394, 0.4626], ["O", "4e", 0.2971, 0.7349, 0.484], ["O", "4e", 0.4998, 0.5975, 0.7978]], "relaxed_in": "r²SCAN+U (U = 1.7 eV on Mn)", "starting_structure": "a calculated one from the Materials Project"}, "values": {"sites": null}, "ground_state": {"method": "r²SCAN+U", "program": "our DFT code", "energy_above_hull_meV_per_atom": 51, "magnetic_order_without_4f_moments": "ferromagnetic"}, "notes_on_the_results": {"notes": ["The gradients are for atoms at rest. Vzz is the tensor's principal value of largest size, in 10²¹ V/m², and η its asymmetry. C_Q is the size of eQVzz/h, for ⁵⁵Mn, which has spin 5/2 and Q = +330 mb (Stone, IAEA, INDC(NDS)-0833, 2021). A site's number counts its element's sites in the structure's order. None is given as a value, since a gradient at Mn didn't settle.", "The gradient at Mn1 didn't settle, since its Vzz of about +0.72 changes by 0.19 on a coarser mesh of k-points.", "The gradient at Mn2 didn't settle, since its Vzz of about +0.65 changes by 0.18 on a coarser mesh of k-points.", "Vzz at other sites: Ba −5.57, Tb +3.31, O1 +10.8, O2 +9.42, O3 +10.3, O4 +9.10, O5 +8.68, O6 +9.21. Vzz at Tb is unsure, since the 4f electrons are frozen as a round shell, which leaves out their own gradient.", "At another element's site that isn't called unsure, a coarser mesh of k-points may change the gradient by up to a quarter, or by 0.04 × 10²¹ V/m² where it is small.", "The remaining notes are on the crystal's structure and ground state.", "The crystal's relaxation began in space group P-1 with 40 atoms in the primitive cell, and ended within 0.03 Å of the higher symmetry of space group P2_1/c.", "The gap depends on the magnetic order: on the k-points of the final runs in r²SCAN+U, an order with opposed spins at +16.9 meV per Mn has a gap of about 0.4 eV, where the given order has none.", "The electrons with a U may settle in several states, and this is the lowest that a search found in this cell.", "The crystal comes out as a metal with its U, which suits insulators: a U favours moments, and an order of charges or orbitals that would open a gap can be missed."]}, "run_times": {"this_property": ["Our DFT code, r²SCAN+U single point with electric field gradients, 2 runs (40 atoms, spin-polarised): 3.6 min (210 k-points) and 4.3 min (108 k-points) on 16 vCPUs."]}}